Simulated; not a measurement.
{"material": "amorphous Zr₅₀Bi₃₀Pb₂₀ oxide", "nominal_atomic_percent": {"Bi": 11.32, "O": 62.26, "Pb": 7.55, "Zr": 18.87}, "how_its_cells_were_made": "The learned potential PET-MAD-S 1.6 cooled 6 melts of about 101 atoms (starting temperature 4000 to 4500 K) at 89 to 99 K/ps, with its pressure corrected to DFT's, to 45% of their starting temperature, and then to 300 K in a few ps. VASP, in r²SCAN+rVV10 without spin, then relaxed each glass's atoms and volume at 0 K. Springs kept the hot anions from pairing. So fast a quench leaves more disorder than a real glass has, and the composition may really crystallise or unmix.", "cell": "Number 6 of 6. One cell's values scatter about the glass's.", "atoms_in_the_cell": {"Bi": 10, "O": 61, "Pb": 8, "Zr": 19}, "structure": {"method": "A learned potential's quench, last relaxed in r²SCAN+rVV10 by our DFT code.", "cubic_cell_side_angstrom": 11.861, "positions_angstrom": {"Bi": [[4.53, 5.85, 2.37], [2.41, 4.87, 5.59], [11.14, 7.66, 5.68], [5.37, 9.47, 2.21], [5.55, 3.48, 5.29], [2.04, 8.5, 1.71], [7.99, 1.52, 7.7], [11.82, 1.72, 5.27], [3.15, 5.29, 10.46], [4.56, 8.63, 10.78]], "O": [[6.52, 1.75, 9.24], [6.16, 9.53, 0.25], [10.18, 0.5, 6.23], [5.56, 1.71, 3.86], [3.74, 3.54, 6.59], [8.48, 10.1, 10.11], [8.03, 8.65, 2.05], [6.64, 5.63, 8.14], [8.94, 3.23, 1.87], [0.55, 10.15, 1.51], [1.27, 7.81, 6.28], [8.73, 6.23, 9.46], [4.03, 4.23, 3.8], [3.84, 10.94, 1.79], [7.87, 9.49, 4.53], [5.91, 1.69, 6.59], [6.47, 2.12, 1.42], [3.26, 6.89, 8.99], [1.55, 3.28, 4.5], [10.61, 6.77, 7.53], [6.22, 4.71, 1.67], [8.8, 5.87, 2.98], [9.21, 0.73, 2.38], [0.7, 7.32, 0.62], [9.17, 4.44, 6.77], [8.63, 6.54, 5.37], [3.69, 4.1, 0.9], [4.9, 6.3, 11.08], [0.26, 0.81, 2.59], [10.6, 9.62, 6.79], [1.13, 9.12, 8.93], [10.19, 8.18, 11.18], [10.86, 4.47, 9.41], [10.12, 5.11, 0.26], [7.7, 11.23, 7.29], [7.8, 3.38, 4.41], [7.92, 0.27, 4.55], [0.4, 6.89, 9.93], [10.49, 2.85, 4.06], [10.61, 1.39, 0.02], [11.5, 10.71, 10.36], [5.55, 10.55, 9.36], [3.0, 1.66, 2.3], [7.83, 6.71, 0.09], [7.22, 4.22, 11.2], [10.18, 10.43, 3.93], [0.43, 3.52, 1.67], [1.3, 5.23, 7.59], [2.23, 9.31, 11.57], [11.27, 5.32, 5.3], [7.76, 8.31, 7.31], [9.07, 10.51, 0.71], [4.66, 3.88, 9.99], [2.06, 5.62, 2.68], [6.54, 11.44, 2.39], [4.12, 8.06, 1.05], [9.24, 0.83, 9.46], [6.72, 8.06, 10.01], [5.94, 7.01, 3.74], [4.62, 1.42, 11.79], [11.74, 2.77, 7.02]], "Pb": [[0.16, 10.89, 8.0], [11.72, 5.79, 2.16], [5.87, 11.69, 5.28], [6.45, 0.18, 10.89], [9.46, 2.99, 10.55], [0.45, 10.75, 3.64], [4.38, 2.08, 8.44], [1.7, 0.1, 0.7]], "Zr": [[8.34, 6.4, 7.43], [11.21, 4.6, 7.43], [7.75, 7.57, 3.83], [8.17, 8.71, 11.76], [6.73, 5.93, 10.1], [8.18, 5.03, 1.22], [9.85, 11.55, 10.99], [9.4, 4.62, 4.7], [10.42, 6.21, 10.51], [7.2, 9.66, 8.66], [8.51, 10.68, 2.73], [7.68, 1.88, 3.07], [5.43, 3.38, 0.1], [9.19, 10.73, 5.8], [2.26, 3.54, 2.55], [10.75, 2.13, 1.96], [1.49, 7.23, 8.19], [0.38, 8.8, 10.86], [4.8, 0.9, 1.97]]}}, "density": {"method": "The volume that VASP's r²SCAN+rVV10 gave after the learned potential's quench.", "known_error": "It was 4% from the measured density (root mean square) in 45 oxide glasses and dense films.", "g_per_cm3": 6.43}, "thermal_conductivity": {"method": "Calculated by the harmonic theory of Allen and Feldman, in r²SCAN+rVV10 without spin, by our plane-wave PAW DFT code. That relaxed the cell's atoms again at its volume, to 0.003 eV/Å, and found its force constants by perturbation theory, at 500 eV and Γ. They were interpolated to 4×4×4 wavevectors, with the long-ranged forces of the Born charges. A mode's diffusivity sums its couplings to the others by the heat flux, and we gave that sum's delta function a Gaussian's standard deviation of 0.94 meV, which is four spacings of the lower half of the modes. The modes have Bose–Einstein statistics, and the structure is frozen at every temperature. Anharmonicity, the long free paths of sound waves, any electrons' heat and a film's interfaces are left out.", "known_error": "It usually reads low, and it failed its check on films. For about 55 bulk oxide glasses at room temperature, it gave a median 0.8 of the measured value, and 0.65 to 1.1 for eight in ten. About a quarter of those were measured as diffusivities, which we multiplied by our own heat capacities. For 19 oxide and nitride films the median was 0.8 too, but that range was 0.5 to 1.6, and it predicted the changes between one laboratory's films no better than assuming none. In–Zn and In–Ga–Zn oxides read 0.45 to 0.75, and no oxide of Hf or Zr could be checked. Other temperatures are nearly unchecked, and the cold values can be much lower still, as Si₃N₄'s was at 100 K.", "at_300_k_w_per_m_k": 0.568, "along_x_y_and_z_at_300_k_w_per_m_k": [0.481, 0.638, 0.585], "by_temperature_w_per_m_k": {"100 K": 0.286, "150 K": 0.397, "200 K": 0.476, "250 K": 0.53, "300 K": 0.568, "400 K": 0.613, "500 K": 0.637, "600 K": 0.651}}, "dielectric_response": {"method": "Perturbation theory in r²SCAN+rVV10 by our DFT code, on a shifted 2×2×2 mesh, with the ions' part from the harmonic modes at Γ. One soft mode can dominate that part in a cell.", "known_error": "These weren't themselves checked against measurements. In 356 oxide cells both constants were a median 2% above those of a method in VASP, whose static constant erred by about 25% against measured oxides. That one was 1.6 to 1.8 times too high for five of nine films with much La or Zr, and only 0.4 to 0.6 of the four highest measured constants, those of Nb₂O₅, SrTa₂O₆, LaLuO₃ and a bismuth borate.", "electronic_dielectric_constant": 4.45, "static_dielectric_constant": 26.5, "mean_born_charges_e": {"Bi": 3.88, "O": -2.58, "Pb": 2.85, "Zr": 5.03}}, "run_times": ["r²SCAN+rVV10 relaxation, perturbation theory with a field and Allen–Feldman sums in our DFT code (98 atoms): 804 s on 16 vCPUs (AMD EPYC)."]}